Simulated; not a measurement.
{"formula": "C7H6ClNS", "space_group": "P2_1/c", "property": "orbital make-up of the electronic states", "method": {"name": "r²SCAN+rVV10, with Löwdin's projections of the states", "program": "our DFT code", "known_error": "In our tests on 61 crystals, our DFT code and VASP agreed within 0.05 eV on a centre and 1 point on a share nine times in ten, but another choice of orbitals often changes a share by 10 to 60% of itself, and typically moves a centre by 0.1 eV, or by 0.3 for an early metal's d and 0.7 for a metal's p."}, "notes": ["Our DFT code projects the states on free atoms' orbitals, made orthogonal by Löwdin's method, and our own script averages over energy, so counts and shares are approximate.", "A shell's centre is the mean energy of the middle 80% of its filled states, over all its element's atoms, and its marks are the means around their 10% and 90% points. Its count includes its share of the bonds, so a formally empty shell has one too.", "Energies are from the valence-band top, and states are counted down to −12 eV. A shell may have gaps between its marks, so its centre is a mean and needn't be a level. Weight in a distant band can pull a mark far out, and the centre too.", "The shares of the highest filled and the lowest empty state are means over any states that are degenerate with them. Those within 0.3 eV can differ, since a flatter band nearby can outweigh that state.", "The rest of the states lies in shells that aren't named, such as most elements' outer s, or in no orbital, as between the atoms.", "The remaining notes are on the crystal's structure and ground state.", "In a crystal of molecules, the gap in r²SCAN+rVV10 was typically 35 to 45% narrower than by G₀W₀ in our tests."], "caution": "Some of these results are doubtful; see the notes after them.", "values": {"filled_shells": {"C 2p": {"electrons_per_atom": 2.7, "centre_eV": -5.15, "lower_mark_eV": -9.9, "upper_mark_eV": -1.3}, "H 1s": {"electrons_per_atom": 0.6, "centre_eV": -6.57, "lower_mark_eV": -10.3, "upper_mark_eV": -3.6}, "N 2p": {"electrons_per_atom": 4.0, "centre_eV": -6.03, "lower_mark_eV": -9.8, "upper_mark_eV": -0.9}, "S 3p": {"electrons_per_atom": 4.4, "centre_eV": -1.26, "lower_mark_eV": -4.9, "upper_mark_eV": -0.1}, "Cl 3p": {"electrons_per_atom": 5.1, "centre_eV": -3.44, "lower_mark_eV": -6.8, "upper_mark_eV": -1.6}}, "shares_within_0.3_eV_of_the_valence_band_top_percent": {"S 3p": 83, "C 2p": 7, "N 2p": 6, "Cl 3p": 1, "H 1s": 1, "the rest": 2}, "shares_within_0.3_eV_of_the_conduction_band_bottom_percent": {"C 2p": 66, "S 3p": 13, "N 2p": 13, "Cl 3p": 2, "H 1s": 1, "the rest": 5}, "shares_of_the_highest_filled_state_percent": {"S 3p": 88, "N 2p": 6, "C 2p": 4, "H 1s": 1, "the rest": 2}, "shares_of_the_lowest_empty_state_percent": {"C 2p": 65, "N 2p": 13, "S 3p": 13, "Cl 3p": 2, "H 1s": 1, "the rest": 5}}, "structure": {"cell": {"a": 7.777, "b": 9.097, "c": 10.642, "beta": 99.13}, "sites": [["C", "4e", 0.106, 0.0709, 0.3665], ["C", "4e", 0.1647, 0.1712, 0.4621], ["C", "4e", 0.1632, 0.5733, 0.88], ["C", "4e", 0.2783, 0.1297, 0.5706], ["C", "4e", 0.2793, 0.618, 0.9874], ["C", "4e", 0.3354, 0.5144, 0.0822], ["C", "4e", 0.3447, 0.7297, 0.4987], ["H", "4e", 0.0153, 0.1041, 0.2833], ["H", "4e", 0.1137, 0.6514, 0.8063], ["H", "4e", 0.3224, 0.2098, 0.644], ["H", "4e", 0.3356, 0.7115, 0.3063], ["H", "4e", 0.397, 0.5535, 0.3948], ["H", "4e", 0.4294, 0.5474, 0.1636], ["N", "4e", 0.3437, 0.6563, 0.391], ["S", "4e", 0.4155, 0.6509, 0.6404], ["Cl", "4e", 0.0938, 0.1484, 0.9473]], "relaxed_in": "r²SCAN+rVV10", "starting_structure": "a measured one from the Crystallography Open Database"}, "ground_state": {"method": "r²SCAN+rVV10", "program": "our DFT code", "energy_above_hull_meV_per_atom": 245, "magnetic_order": "none"}, "notes_on_the_results": {"notes": ["What a shell has below the lowest energy that is counted, as in the 2s bands of N, O and F, is left out, so its count can be short. That limit may run through a band here, so the marks and centres of H 1s may depend on it.", "The remaining notes are on the crystal's structure and ground state.", "Its volume ends 7% smaller than in the measured structure from which it began. The calculation leaves out thermal and zero-point expansion."]}, "run_times": {"this_property": ["Our DFT code, r²SCAN+rVV10 single point with density of states (64 atoms, 36 k-points, 288-point k-mesh for the density of states): 2.5 min on 16 vCPUs (Intel Xeon)."]}}